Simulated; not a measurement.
{"formula": "InAl7N8", "space_group": "Cm", "property": "a dopant's or impurity's charge states, levels and formation energy", "of": {"defect": "Y on Al's site", "site": ["Al", "2a", 0.0872, 0, 0.6678]}, "series": ["Guests on Al's site in InAl7N8 (Cm)", "Y on Al's site in different crystals"], "results": {"r²SCAN": {"method": {"name": "r²SCAN supercell at one k-point, searched from several starting structures in PBEsol, corrected for its size, and set against HSE06's band edges, with the energies of the states that are stable or nearly so from a larger supercell of 128 atoms", "program": "VASP 6.6.1 for the supercells and the alignment of the band edges, and our DFT code for the host's permittivities, gap in HSE06 and competing phases, with our own scripts for the search, the relaxations and the size correction", "known_error": "As it's run here, against 16 measured levels of s and p elements on a site (12 in Si or Ge), this method was 0.09 eV off on average, or 7% of the gap (34% at worst), where guessing mid-gap is 31% off. That passed our mark. It gave no value for 2 more. The tests of the method as it's run here weren't blind: the calculation, and our rules for which values count, were refined after results on those cases had been seen, though nothing was fitted to them. Localised holes have come out as much as 0.8 eV too deep, which for Zn in Ga₂O₃ was 108% of the measured depth. Formation energies were checked only for 8 interstitial 3d metals in Si, and were 0.43 eV (16%) from measured ones on average, and mostly too low.", "formation_energies": "They are VASP's, all lowered by 0.03 eV, which is our DFT code's difference from it on single points at a charge of 0, each with its own elements. That is because VASP's PAW files here are lighter."}, "values": {"host_band_gap_in_HSE06_eV": 4.53, "stable_charges": [1, 0], "further_charges_may_be_stable": true, "transition_levels": [{"charges": "+1/0", "rests_on": "the carrier's orbital in the distorted cell without it, which avoids self-interaction", "above_valence_band_eV": 0.28, "below_conduction_band_eV": 4.25}], "formation_energy_with_fermi_level_at_valence_band_top_eV": {"+1": 1.28, "0": 1.56, "-1": 6.86}, "formation_energy_with_fermi_level_in_mid_gap_eV": null, "growth_for_these_energies": {"chemical_potentials_from_elements_at_0_K_eV": {"Y": -3.73, "Al": -3.06}, "in_equilibrium_with": ["the phases into which the crystal would decompose, in its place", "elemental In", "solid InN from the Materials Project", "solid AlN from the Materials Project", "solid YN from the Materials Project"]}, "unpaired_electrons": {"+1": 1, "0": 0}}, "bader_charges": {"method": "Bader's partition of r²SCAN's density in our DFT code, on VASP's structures and spins, in units of e. They are usually much smaller than formal charges.", "by_the_cell's_charge": {"0": {"guest": 1.98, "atom_that_it_replaces": 2.49, "nearest_neighbours": [{"element": "N", "count": 4, "mean_charge": -2.31, "in_the_perfect_crystal": -2.44}]}}}, "second_code": {"method": "Our DFT code repeated the stable states in r²SCAN as single points on VASP's structures and spins, with its own PAW files and its own energies of the elements. It then searched each for a lower electronic state, with the spin free and the atoms held. The structures, the band edges, any change in a larger supercell and any hydrogen-like estimate are taken from the first calculation, so those aren't checked. For a localised carrier only the closed shell at its structure was repeated, since its energy is taken from that.", "levels_above_valence_band": {"(+1/0)": {"VASP_eV": 0.28, "dft_eV": 0.27, "difference_as_percent_of_the_gap": -0.2}}, "search_by_charge": {"0": "It found no state more than 0.05 eV lower."}}}, "HSE06": {"method": {"name": "HSE06 supercell at one k-point, with the atoms relaxed from where r²SCAN left them after a search in PBEsol, and corrected for its size, with r²SCAN's changes of energy in a larger supercell of 128 atoms", "program": "Our DFT code, after the semilocal runs in VASP 6.6.1, with our own scripts for the search, the relaxations and the size correction", "known_error": "As it's run here, against 18 measured levels of s and p elements on a site (13 in Si or Ge), this method was 0.08 eV off on average, or 9% of the gap (36% at worst), and mostly too high, where guessing mid-gap is 32% off. That passed our mark. The tests of the method as it's run here weren't blind: the calculation, and our rules for which values count, were refined after results on those cases had been seen, though nothing was fitted to them. It usually binds a localised hole less deeply than the study in r²SCAN does."}, "values": {"host_band_gap_eV": 4.54, "stable_charges": [0], "further_charges_may_be_stable": true, "transition_levels": []}}, "DD-RSH-CAM": {"method": {"name": "DD-RSH-CAM supercell at one k-point, with the atoms relaxed from where r²SCAN left them after a search in PBEsol, and corrected for its size, with r²SCAN's changes of energy in a larger supercell of 128 atoms", "program": "Our DFT code, after the semilocal runs in VASP 6.6.1, with our own scripts for the search, the relaxations and the size correction", "known_error": "As it's run here, against 16 measured levels of s and p elements on a site (13 in Si or Ge), this method was 0.10 eV off on average, or 10% of the gap (42% at worst), and mostly too high, where guessing mid-gap is 31% off. That passed our mark. It gave no value for 2 more. The tests of the method as it's run here weren't blind: the calculation, and our rules for which values count, were refined after results on those cases had been seen, though nothing was fitted to them. Localised holes have come out over 1 eV too deep, which for Li in MgO is over 150% of the measured depth."}, "values": {"host_band_gap_eV": 5.22, "stable_charges": [1, 0], "further_charges_may_be_stable": true, "transition_levels": [{"charges": "+1/0", "above_valence_band_eV": 0.54, "below_conduction_band_eV": 4.67}], "capture_of_a_carrier": {"charge_before": 1, "captures": "electron", "zero_phonon_line_eV": 4.67, "relaxation_energy_eV": 0.68, "mean_phonon_energy_meV": 66, "huang_rhys_factor": 10.3, "classical_barrier_to_nonradiative_capture_eV": 5.88, "emission_peak_if_radiative_eV": 3.99, "emission_width_at_300_K_eV": 0.54}}}}, "explaining_quantities": {"about": "These are for the first supercell, and the charges that came out stable, except those whose energy is only an estimate. Each functional relaxes from the last one's structure, and stops once it's predicted to gain under 8 meV more (16 in r²SCAN, after its first step), so distances may be a few hundredths of an Å off its own minimum, or still the last one's. One k-point can split bonds that should be equal, by as much as 6% for a soft centre in a narrow gap, and so a splitting of that size doesn't show a real distortion. A guest's move off its site may be false too. Orbitals are Kohn–Sham ones at the supercell's one k-point, which misses the band edges, and count from that functional's own valence-band top with no correction for the cell's charge, so they aren't transition levels. The nearest atoms needn't all be bonded.", "host_band_edges_on_r²SCAN's_structure_with_the_mean_potentials_aligned": {"r²SCAN": {"valence_band_top_eV": 0.0, "conduction_band_bottom_eV": 3.81}, "HSE06": {"valence_band_top_eV": -0.63, "conduction_band_bottom_eV": 3.9}}, "host_static_permittivity_in_r²SCAN_principal_values": [9.5], "r²SCAN": {"moments_and_shares": "within VASP's atomic spheres", "nearest_atoms_of_the_replaced_atom_Å": {"N": [1.89, 1.92, 1.92, 1.92]}, "by_charge": {"+1": {"nearest_atoms_Å": {"N": [2.17, 2.18, 2.22, 2.23]}, "guest_off_its_site_Å": 0.08, "largest_move_of_a_host_atom_Å": 0.4, "percent_of_the_trapped_carrier_on_the_guest": 11}, "0": {"nearest_atoms_Å": {"N": [2.18, 2.2, 2.2, 2.23]}, "guest_off_its_site_Å": 0.04, "largest_move_of_a_host_atom_Å": 0.3, "the_cell's_moment_μB": 0, "highest_filled_orbital": {"eV": -0.14, "percent_on_the_guest": 4}, "lowest_empty_orbital": {"eV": 4.67, "percent_on_the_guest": 3}}}}, "HSE06": {"moments_and_shares": "Hirshfeld's and Voronoi's, in our DFT code", "nearest_atoms_of_the_replaced_atom_Å": {"N": [1.89, 1.92, 1.92, 1.92]}, "by_charge": {"0": {"is_settled": false, "nearest_atoms_Å": {"N": [2.16, 2.19, 2.19, 2.22]}, "guest_off_its_site_Å": 0.04, "largest_move_of_a_host_atom_Å": 0.29, "the_cell's_moment_μB": 0, "highest_filled_orbital": {"eV": -0.16, "percent_on_the_guest": 1}, "lowest_empty_orbital": {"eV": 5.44, "percent_on_the_guest": 2}}}}, "DD-RSH-CAM": {"moments_and_shares": "Hirshfeld's and Voronoi's, in our DFT code", "nearest_atoms_of_the_replaced_atom_Å": {"N": [1.89, 1.92, 1.92, 1.92]}, "by_charge": {"+1": {"nearest_atoms_Å": {"N": [2.17, 2.17, 2.22, 2.25]}, "guest_off_its_site_Å": 0.09, "largest_move_of_a_host_atom_Å": 0.42, "the_cell's_moment_μB": 1, "moment_on_the_guest_μB": 0.05, "highest_filled_orbital": {"eV": -0.19, "percent_on_the_guest": 0}, "lowest_empty_orbital": {"eV": 1.91, "percent_on_the_guest": 6}}, "0": {"nearest_atoms_Å": {"N": [2.16, 2.19, 2.19, 2.22]}, "guest_off_its_site_Å": 0.04, "largest_move_of_a_host_atom_Å": 0.29, "the_cell's_moment_μB": 0, "highest_filled_orbital": {"eV": -0.16, "percent_on_the_guest": 1}, "lowest_empty_orbital": {"eV": 6.21, "percent_on_the_guest": 2}}}}}, "structure": {"host": {"relaxed_in": "r²SCAN", "relaxed_by": "our DFT code", "cell": {"a": 10.17, "b": 6.315, "c": 7.464, "beta": 132.77}, "sites": [["In", "2a", 0, 0, 0], ["Al", "2a", 0.0872, 0, 0.6678], ["Al", "2a", 0.5008, 0, 0.0076], ["Al", "2a", 0.5767, 0, 0.6676], ["Al", "4b", 0.2497, 0.2528, 0.5039], ["Al", "4b", 0.3373, 0.2498, 0.1753], ["N", "2a", 0.2086, 0, 0.0022], ["N", "2a", 0.277, 0, 0.6695], ["N", "2a", 0.6919, 0, 0.0059], ["N", "2a", 0.7506, 0, 0.6437], ["N", "4b", 0.0273, 0.2674, 0.1858], ["N", "4b", 0.439, 0.2528, 0.5054]], "starting_structure": "an ordered model of a disordered alloy, made by putting other elements into a structure from the Materials Project or the Crystallography Open Database and relaxing it with the learned potential PET-OMat"}, "defect_in_r²SCAN": {"supercell_vectors_Å": [[-5.07, 6.315, 5.478], [5.07, 6.315, -5.478], [-5.1, 6.315, -5.481]], "the_16_nearest_atoms_from_the_guest_by_charge_Å": {"+1": [["N", -0.7, -1.77, -1.05], ["N", -0.7, 1.77, -1.06], ["N", 2.22, 0.0, 0.0], ["N", -0.53, 0.0, 2.17], ["N", -3.17, 0.0, -0.2], ["In", -2.64, 0.0, 1.8], ["Al", -2.57, -1.62, -0.98], ["Al", -2.57, 1.62, -0.98], ["Al", -0.04, -3.22, -0.06], ["Al", -0.04, 3.22, -0.06], ["Al", 2.62, 1.61, -0.95], ["Al", 2.62, -1.61, -0.95], ["Al", 0.02, -1.63, -2.78], ["Al", 0.02, 1.63, -2.78], ["Al", 2.65, 0.0, 1.85], ["Al", 0.03, 1.65, 2.86]], "0": [["N", -0.51, 0.0, 2.12], ["N", -0.76, 1.8, -1.01], ["N", -0.76, -1.8, -1.01], ["N", 2.23, 0.0, 0.05], ["Al", -0.02, 1.64, -2.72], ["Al", -0.02, -1.64, -2.72], ["Al", 2.6, 1.62, -0.88], ["Al", 2.6, -1.62, -0.88], ["In", -2.59, 0.0, 1.88], ["Al", -2.62, -1.62, -0.91], ["Al", -2.62, 1.62, -0.91], ["N", -3.21, 0.0, -0.13], ["Al", -0.08, -3.22, 0.0], ["Al", -0.08, 3.22, 0.0], ["Al", 2.59, 0.0, 1.92], ["Al", 0.0, 1.6, 2.88]]}}}, "notes": {"on all the methods": ["Charges from +1 to −2 were calculated, in a supercell of 64 atoms whose images lie 9.8 Å apart. There, at one mean-value k-point, away from Γ, VASP relaxed 90 defect structures with PBEsol, and then, with r²SCAN, the best at each charge that the defect held. A relaxation stops, often at its first step in the second functional, once it is predicted to gain under 4 meV more in the first or 8 meV in the second (16 after its first step), and that gain is counted. One that runs out of steps may have up to 50 meV left. The size correction (after Kumagai and Oba) uses a static permittivity of 8.3 to 9.5 by axis. Of the structures in PBEsol, 4 began from random distortions on the reported site, at a charge of 0. Where PBEsol left other forms near the best there, the lowest few were relaxed in r²SCAN too. Last, one in PBEsol began from the best structure of a nearby charge. That stage found no clearly lower state that is counted. Each of three sites of Al had its own search through the charges. The numbers here are for the site Al1, on which the defect costs least in r²SCAN, to within 0.1 eV, in mid-gap. Of the five sites that Al has, only three were calculated.", "The levels on the other sites are only for information, and are from r²SCAN's energies in the first supercell, counted from HSE06's valence-band top. On Al5 it costs 0.08 eV more in mid-gap, and has (+1/0) at 0.26 eV. On Al4 it costs 0.44 eV more in mid-gap, and has (+1/0) at 0.35 eV.", "An electron that might trap itself beside it wasn't sought.", "Only the nearest neighbours are listed, so longer bonds may be left out.", "An element's sites are numbered in the order in which the structure lists them.", "Every value leaves out spin–orbit coupling, which in r²SCAN hardly changes the host's gap.", "The host was relaxed with its symmetry kept. On a coarser k-mesh that both codes took, VASP's gap with the supercell's PAW files differs from our DFT code's in HSE06 by −0.011 eV (−0.2%), and in DD-RSH-CAM by −0.041 eV (−0.8%). The conduction-band bottom is set by our DFT code's gap, so depths below it from VASP's cells would change by as much against VASP's own.", "DD-RSH-CAM's share of exact exchange comes from the electronic permittivity in r²SCAN, and wasn't made self-consistent. Fitted to the screening in the random-phase approximation on r²SCAN's bands, its inverse range is 1.43 Å⁻¹.", "The search can still miss a lower structure. In 91 settled defects of a random sample, twelve further random starting structures at each charge that they held lowered the least energy at some Fermi level by over 0.1 eV in 11, in r²SCAN's first supercell. The median of those falls was 0.4 eV (17% of the gap), and the largest 1.9 eV. Counting unstable charges too, 27 of 424 states fell by over 0.1 eV. This record's values include no such further random structures.", "To scale any error here, 0.1 eV is 2.2% of this crystal's gap in HSE06. The tests and other runs of ours that the methods' notes cite mostly used earlier builds of the programs."], "on r²SCAN": ["Aligned by the mean electrostatic potential, HSE06's valence-band top lies 0.63 eV below r²SCAN's, and its conduction-band bottom 0.09 eV above r²SCAN's, whose gap is 3.81 eV with the supercell's settings. Unless it is said below, a deep level stays put while those edges move, so its depth changes by that edge's shift.", "With r²SCAN, VASP also relaxed the states that are stable or nearly so in a larger supercell, of 128 atoms whose images lie 12.0 Å apart, and corrected them likewise. That changed their energies by +0.01 eV at +1 with the hole trapped and +0.05 eV at 0. The results include those changes, while the structures and the relaxation that follows a capture are the first cell's. Any other charge takes the change of the nearest one that was repeated without a trapped carrier. Counting from the valence-band top, the first cell alone gave (+1/0) at 0.23 eV.", "At the level (+1/0) the hole is localised on a single N (one with 2 Al, 1 In and 1 Y neighbours). Its energy is taken from the orbital that it empties, in the distorted cell with that orbital filled, since r²SCAN would spread it out, and moves with the valence-band top from r²SCAN to HSE06.", "At a charge of 0, it has 4 N at 2.18 to 2.23 Å, where Al had 4 N at 1.89 to 1.92 Å. At a charge of +1 the defect has the localised hole. 38% of its orbital is on one N, with 11% on one Y, 8% on one In and 15% in all on two more N nearby. The first N's 2 bonds to Al, of 1.84 Å, lengthen by 0.03 Å, its bond to In, of 2.10 Å, lengthens by 0.04 Å, and its bond to Y, of 2.18 Å, lengthens by 0.05 Å.", "By these energies the crystal can't form from N₂ at 1000 K and 1 bar (−1.03 eV for N), so, of the growths that its competing phases allow, the one that needs the least of that gas is taken, whether or not it is the best. These energies put the crystal 45 meV per atom above its competing phases of other formulas, so it is taken as level with them, which narrows the chemical potentials' range or fixes them.", "The following capture's numbers are only for information, and aren't settled, since the carrier is loosely trapped, and in an earlier test in GaN such a one's emission came out 0.8 eV too low, or 23% of its gap. At a charge of +1 the defect can capture an electron from the conduction-band bottom, which frees 4.25 eV. The atoms then move, by 1.4 amu^½ Å in mass-weighted distance, and give 0.44 eV to phonons, so the emission peaks at 3.81 eV. Of that relaxation, 0.20 eV is the correction for the cell's size, mostly for the ions' polarisation beyond it. The motion and its forces are only those within the cell. By the forces that set off that motion, the phonons' mean energy is 69 meV, and so the Huang–Rhys factor is 6.3. That makes the band 0.41 eV wide at half its height in the cold, and 0.44 eV at 300 K. The two states' parabolas cross 8.3 eV up, which is the classical barrier to capture without light. Any error in HSE06's gap passes into these energies.", "The search stops at a charge of +1, though the defect may have more electrons to lose. So a level may be missing, and the formation energy too high where the Fermi level is low. Runs beyond it were made, but some didn't settle or moved atoms too far out for this cell.", "These numbers aren't settled, and are only for information. In mid-gap the formation energy came out at 1.56 eV.", "With the Fermi level at the valence-band top, the formation energy is 12.36 eV at a charge of −2. By these runs that charge is never stable, and in a larger cell the defect may not keep it.", "The supercell's shape and volume were held, and the strain around this Y reaches its images, so the formation energies may be too high or too low.", "At a charge of +1 the hole is no deeper than so loose a carrier can come out too deep, so it may not be localised at all. In GaN, two holes that spread as far over their neighbours as this one still came out about 0.2 eV too deep, or 6% of its gap, in the larger supercell. Where Y has a partly filled d shell, its levels are less sure, since r²SCAN misplaces such a shell. HSE06 often makes so wide a gap too narrow, by a few tenths of an eV or, in the widest, by over 2 eV, so levels may lie further from one edge or both than is given, and one just inside the true gap may be missed. The edges' error also passes into the formation energies of charged states, and of those with a shallow or localised carrier.", "The chemical potentials rest on energies at 0 K in r²SCAN, by our DFT code, of the elements, the host and any competing phases, each relaxed within its symmetry and searched for lower magnetic states in small cells. Those phases were picked from lists of known and predicted crystals by earlier calculations and learned potentials' estimates, so one may have been missed. Unmeasured cells that seem to be only the host with a little of the guest weren't counted."], "on HSE06": ["Our DFT code then relaxed the perfect cell and four of the defect's structures in HSE06, on the same lattice. The perfect cell's atoms moved by up to 0.01 Å, which gained 0.01 eV, and the defect's structures were given the same moves beforehand. The valence-band top and the gap of 4.54 eV are HSE06's by our DFT code for the crystal's own cell, whose atoms were relaxed likewise, but on a k-mesh and with its symmetry kept. That widened the gap by 0.01 eV.", "At each structure's end our DFT code searched for a lower electronic state, with the net spin free. The atoms were held in that search, so it can miss a state that is lower only once they have moved. For the states that count it found none more than 0.03 eV lower.", "With r²SCAN, VASP also relaxed the states that are stable or nearly so in a larger supercell, of 128 atoms whose images lie 12.0 Å apart, and corrected them likewise. That changed their energies by +0.01 eV at +1 and +0.05 eV at 0. HSE06 wasn't run in that cell, and its energies at those charges are given the same changes. Any other charge takes the change of the nearest one that was repeated without a trapped carrier. Where its own hole is spread and not trapped, that state takes the change of the one without it.", "The defect is neutral at every Fermi level, with no level found in the gap. No positive state was found to be stable in the gap (though the crossing (+1/0) lies only 0.02 eV inside the valence band). No negative state was found to be stable in the gap.", "Counting from the valence-band top, the study from r²SCAN's energies, in HSE06's gap of 4.53 eV on r²SCAN's structure, has (+1/0) at 0.28 eV. That study's energy at a charge of +1 isn't plain r²SCAN's, whose self-interaction tends to spread a carrier. The trapped hole's energy is taken from its orbital, as calculated in the same structure without that carrier.", "At a charge of 0, it has 4 N at 2.16 to 2.22 Å, where Al had 4 N at 1.89 to 1.92 Å.", "The defect's own relaxation in HSE06 gained 0.01 eV at +1, 0.01 eV at 0, 0.01 eV at −1 and 0.02 eV at −2.", "The search stops at a charge of +1, though the defect may have more electrons to lose. So a level may be missing where the Fermi level is low. Runs beyond it were made, but some didn't settle or moved atoms too far out for this cell.", "HSE06 often makes so wide a gap too narrow, by a few tenths of an eV or, in the widest, by over 2 eV, so levels may lie further from one edge or both than is given, and one just inside the true gap may be missed."], "on DD-RSH-CAM": ["Our DFT code then relaxed the perfect cell and four of the defect's structures in DD-RSH-CAM, on the same lattice. The perfect cell's atoms moved by up to 0.01 Å, which gained 0.01 eV, and the defect's structures were given the same moves beforehand. The valence-band top and the gap of 5.22 eV are DD-RSH-CAM's by our DFT code for the crystal's own cell, whose atoms were relaxed likewise, but on a k-mesh and with its symmetry kept. That widened the gap by 0.01 eV. DD-RSH-CAM's share of exact exchange falls from 100% at short range to 22% at long range, which is the inverse of the crystal's electronic permittivity, and is half way between at 0.3 Å.", "At each structure's end our DFT code searched for a lower electronic state, with the net spin free. The atoms were held in that search, so it can miss a state that is lower only once they have moved. For the states that count it found none more than 0.03 eV lower.", "With r²SCAN, VASP also relaxed the states that are stable or nearly so in a larger supercell, of 128 atoms whose images lie 12.0 Å apart, and corrected them likewise. That changed their energies by +0.01 eV at +1 and +0.05 eV at 0. DD-RSH-CAM wasn't run in that cell, and its energies at those charges are given the same changes. Any other charge takes the change of the nearest one that was repeated without a trapped carrier. Where its own hole is spread and not trapped, that state takes the change of the one without it.", "As the Fermi level rises through the gap, the defect's charge goes from +1 to 0. (+1/0) lies 0.54 eV above the valence-band top and 4.67 eV below the conduction-band bottom. No negative state was found to be stable in the gap.", "Counting from the valence-band top, the study from r²SCAN's energies, in HSE06's gap of 4.5 eV, has (+1/0) at 0.28 eV. That puts (+1/0) 4.25 eV below HSE06's conduction-band bottom. That study's energy at a charge of +1 isn't plain r²SCAN's, whose self-interaction tends to spread a carrier. The trapped hole's energy is taken from its orbital, as calculated in the same structure without that carrier.", "At a charge of 0, it has 4 N at 2.16 to 2.22 Å, where Al had 4 N at 1.89 to 1.92 Å. At a charge of +1, with one unpaired electron and 60% of the atoms' spin on one N, it has 4 N at 2.17 to 2.25 Å, where Al had 4 N at 1.89 to 1.92 Å.", "The defect's own relaxation in DD-RSH-CAM gained 0.04 eV at +1, 0.01 eV at 0, 0.01 eV at −1 and 0.02 eV at −2.", "At a charge of +1 the defect can capture an electron from the conduction-band bottom, which frees 4.67 eV. The atoms then move, by 1.9 amu^½ Å in mass-weighted distance, and give 0.68 eV to phonons, so the emission peaks at 3.99 eV. Of that relaxation, 0.20 eV is the correction for the cell's size, mostly for the ions' polarisation beyond it. The motion and its forces are only those within the cell. By the forces that set off that motion, the phonons' mean energy is 66 meV, and so the Huang–Rhys factor is 10. That makes the band 0.50 eV wide at half its height in the cold, and 0.54 eV at 300 K. The two states' parabolas cross 5.9 eV up, which is the classical barrier to capture without light. Any error in DD-RSH-CAM's gap passes into these energies. Stiff modes rule the phonons' mean energy, so the Huang–Rhys factor is a lower bound. This hybrid's light, as it's calculated here, wasn't checked against measurement.", "The search stops at a charge of +1, though the defect may have more electrons to lose. So a level may be missing where the Fermi level is low. Runs beyond it were made, but some didn't settle or moved atoms too far out for this cell.", "The search can miss holes that are trapped on separate anions, and the hybrid was given a further start for them only where its notes say so, on one choice of atoms. So a state with several holes may lie lower than any here, by some tenths of an eV or more, which would move or add levels on the valence band's side."]}, "run_times": ["HSE06 single point, with a search for lower states, in our DFT code (64 atoms): 89 s on 8 vCPUs (AMD EPYC).", "HSE06 relaxation, with a search for lower states, in our DFT code, 5 runs (64 atoms): 68 to 1,007 s each on 8 vCPUs (AMD EPYC, Intel Xeon).", "HSE06 band edges of the host in our DFT code (16 atoms): 20 s on 16 vCPUs (AMD EPYC).", "HSE06 relaxation of the host's own cell in our DFT code (16 atoms): 82 s on 8 vCPUs (Intel Xeon).", "HSE06 band edges of the host in our DFT code (16 atoms): 69 s on 8 vCPUs (Intel Xeon).", "DD-RSH-CAM single point, with a search for lower states, in our DFT code, 2 runs (64 atoms): 87 to 201 s each on 8 vCPUs (AMD EPYC, Intel Xeon).", "DD-RSH-CAM relaxation, with a search for lower states, in our DFT code, 5 runs (64 atoms): 85 to 877 s each on 8 vCPUs (AMD EPYC, Intel Xeon).", "DD-RSH-CAM band edges of the host in our DFT code (16 atoms): 29 s on 16 vCPUs (AMD EPYC).", "DD-RSH-CAM relaxation of the host's own cell in our DFT code (16 atoms): 123 s on 8 vCPUs (Intel Xeon).", "DD-RSH-CAM band edges of the host in our DFT code (16 atoms): 55 s on 8 vCPUs (Intel Xeon).", "HSE06 single point of a reference in our DFT code, 2 runs (1 to 2 atoms): 12 to 66 s each on 8 vCPUs (AMD EPYC, Intel Xeon).", "r²SCAN single point, with a search for lower states, in our DFT code, 3 runs (64 atoms): 17 to 65 s each on 8 vCPUs (AMD EPYC, Intel Xeon).", "r²SCAN single point of a reference in our DFT code, 2 runs (1 to 2 atoms): 3 to 10 s each on 8 vCPUs (AMD EPYC, Intel Xeon)."]}